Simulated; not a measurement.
{"formula": "Mn6Ni16Si7", "space_group": "Fm-3m", "property": "optical response and colour of a metal", "method": {"name": "r²SCAN", "program": "dft", "known_error": "In our tests on 21 metals, its reflectance near 633 nm missed the measured one by 4 percentage points in the median, but by 19 to 28 in copper, TiN and AuAl₂, and in an earlier test by 38 in VN."}, "notes": ["The spectrum is that of independent particles, without local fields or spin–orbit coupling. The free electrons' damping isn't calculated, but taken as 0.1 eV. The transitions between bands are smeared by 0.1 eV, and their lifetimes, which would smooth peaks and dips, are left out.", "A reflectance is a flat surface's at normal incidence, and the colour is that of its mirror reflection in daylight. They and ε are means over polarisations. The film is free-standing and has that mean ε, and the sunlight is AM1.5G. The sphere is far smaller than the wavelength, and a value for a range is a mean over photon energy.", "These are the figures of the magnetic order that is given, and can change much with that order. The plasma energy and colour can be far off if the moments are false. Its magnetic order, with its orbitals, has less symmetry than the structure, and so adds to any difference between polarisations. Domains, or warmth, would average that part out.", "The lowest plasmon is taken as the first energy at which ε₁ rises through zero with an ε₂ under 2, or under 5 if that zero is sharp. The strongest peak of energy loss can lie far higher. Over 8 eV ε₁ often grazes zero, so the plasmon can be many eV wide, and another zero could have counted. Its energy hasn't been tested against measurement.", "The remaining notes are on the crystal's structure and ground state.", "r²SCAN can give a metal moments that are too large, or that the real one lacks, and can choose the wrong order."], "caution": "The crystal's structure or ground state is in some doubt; see the notes after the results.", "values": {"unscreened_plasma_energy_of_free_electrons_eV": 1.9, "polarisation_of_plasmon_and_onset": "in the direction in which the crystal conducts best", "lowest_plasmon_eV": 19.03, "interband_onset_eV": null, "reflectance_percent": {"450 nm": 52, "550 nm": 55, "633 nm": 57, "650 nm": 57}, "permittivity_at_633_nm": {"ε1": -1.8, "ε2": 23}, "interband_ε2": {"0.5 eV": 81, "0.75 eV": 47, "1 eV": 37, "1.25 eV": 30, "1.5 eV": 27, "2 eV": 22, "3 eV": 13, "5 eV": 7.2}, "plasmonic_quality_−ε1/ε2_at_633_nm": 0.08, "colour_CIELAB": {"L*": 79, "a*": 0, "b*": 3, "C*": 3}, "sunlight_absorbed_by_an_opaque_piece_percent": 41, "daylight_through_a_10_nm_film_percent": 23, "width_of_hyperbolic_range_eV": null, "absorption_of_a_small_sphere_in_water_um2_per_um3": {"400 to 700 nm": 16, "700 to 1350 nm": 4.9}, "mean_interband_ε2_from_800_to_2500_nm": 40}, "structure": {"cell": {"a": 11.044}, "sites": [["Mn", "24e", 0.3007, 0, 0], ["Ni", "32f", 0.1179, 0.1179, 0.1179], ["Ni", "32f", 0.3337, 0.3337, 0.3337], ["Si", "4a", 0, 0, 0], ["Si", "24d", 0, 0.25, 0.25]], "relaxed_in": "r²SCAN", "starting_structure": "a measured one from the Crystallography Open Database"}, "ground_state": {"method": "r²SCAN", "program": "dft", "energy_above_hull_meV_per_atom": 0, "magnetic_order": "antiferromagnetic"}, "notes_on_the_results": {"notes": ["The DFT code found the electrons' ground state again for the spectrum, with its own PAW datasets, at the structure that an earlier build had relaxed. The spectrum's ε₁ includes, at each photon energy, the part from the empty bands above those that are summed, and from the atoms' cores where their datasets allow that.", "The free electrons' plasma energy is 1.90 eV (2.0 along a, 2.0 along b and 1.7 along c). The plasmon is given for light polarised in the direction in which the crystal conducts best. That polarisation's ε₁ first rises through zero at 1.10 eV, but with an ε₂ of 31 that is too damped to count as a plasmon. The lowest zero that is sharp, or has little loss, is the plasmon at 19.03 eV.", "For light polarised in the direction in which the crystal conducts best, the ε₂ of the transitions between bands is already over 1 at 0.3 eV, the lowest energy that is looked at, so no onset is given. A clear window, in which it stays under 1 just above the plasmon, is looked for only where the plasmon lies under 5 eV.", "The absorption of a small sphere of it in water has no strong, clear peak between 0.5 and 5 eV, but rises to 61 μm² per μm³ by 5 eV. The sphere's plasmon needs ε₁ near −3.5 and a small ε₂.", "From 5.44 eV to 5.78 eV, ε₁ is negative for one polarisation and positive for another, and that is the widest of several such stretches. But to count as hyperbolic it has to be larger in size than ε₂ in both, and no such range is 0.05 eV wide. Within that stretch it comes nearest at 5.69 eV, where ε is −0.16 + 6.2i along c and 0.17 + 6.2i along b.", "The order of its spins splits polarisations that the structure makes alike, so its contrast between polarisations and any hyperbolic range may owe something to that order, and aren't given as values.", "The remaining notes are on the crystal's structure and ground state.", "In its magnetic order, a distortion shifts atoms by up to 0.05 Å, which is averaged out in the structure that is given."]}, "run_times": {"this_property": ["r²SCAN single point with independent-particle optics (58 atoms, 150 k-points, 438 empty bands, k·p interpolation between 75 of the k-points, spin-polarised): 6.8 min on 16 vCPUs (Intel Xeon)."]}}